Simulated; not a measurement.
{"formula": "C13H4BF10NO2S", "space_group": "P-1", "property": "relaxed structure and formation energy", "method": {"name": "r²SCAN+rVV10", "program": "dft", "known_error": "On molecular and organic crystals with hydrogen in our tests, none with a Hubbard U, it put 14 formation energies 0.1 eV per atom below their measured enthalpies, and made volumes 5% too small, on average. Its competing phases and elements may have used any of our builds. Put on one zero, their energies agreed within 0.13 meV per atom in nine of ten, but about one magnetic run in fifty ended in another state."}, "notes": ["The hull is built from a list of measured and predicted phases of these elements, in the same method. Most of those were relaxed by a learned potential and then loosely by DFT, which in a few left the potential's cell as it was.", "The cohesive energy is relative to free atoms, and not to free molecules.", "An organic compound can lie far above the hull and still keep, since its bonds change only over high barriers.", "The groups are judged by their atoms' distances, and leave out bonds to metals.", "A label such as C1 counts that element's sites, in the structure's order.", "Our list of phases has no other structure of this formula, so none was compared.", "In a crystal of molecules, the gap in r²SCAN+rVV10 was typically 35 to 45% narrower than by G₀W₀ in our tests."], "structure": {"cell": {"a": 5.759, "b": 9.452, "c": 13.623, "alpha": 72.49, "beta": 82.92, "gamma": 87}, "sites": [["C", "2i", -0.0061, 0.3567, 0.4356], ["C", "2i", 0.0248, 0.5329, 0.7752], ["C", "2i", 0.1552, 0.5143, 0.2667], ["C", "2i", 0.1588, 0.4555, 0.3732], ["C", "2i", 0.1569, 0.0045, 0.258], ["C", "2i", 0.1723, 0.8879, 0.2156], ["C", "2i", 0.1836, 0.686, 0.6091], ["C", "2i", 0.1935, 0.6306, 0.7149], ["C", "2i", 0.3027, 0.8374, 0.9389], ["C", "2i", 0.3234, 0.0154, 0.3205], ["C", "2i", 0.349, 0.7807, 0.2322], ["C", "2i", 0.516, 0.7973, 0.293], ["C", "2i", 0.507, 0.9128, 0.3368], ["H", "2i", 0.2077, 0.8957, 0.9895], ["H", "2i", 0.1937, 0.7553, 0.9261], ["H", "2i", 0.3688, 0.9166, 0.8657], ["H", "2i", 0.3937, 0.5235, 0.0863], ["B", "2i", 0.3245, 0.6386, 0.1967], ["O", "2i", 0.3208, 0.1541, 0.9726], ["O", "2i", 0.3354, 0.3387, 0.068], ["N", "2i", 0.424, 0.6201, 0.1018], ["S", "2i", 0.4533, 0.2548, 1.0032], ["F", "2i", -0.0048, 0.1221, 0.8421], ["F", "2i", 0.0181, 0.8964, 0.7588], ["F", "2i", 0.0043, 0.3001, 0.537], ["F", "2i", 0.0464, 0.4797, 0.8765], ["F", "2i", 0.3043, 0.1225, 0.3655], ["F", "2i", 0.3416, 0.7817, 0.5506], ["F", "2i", 0.3303, 0.4925, 0.4186], ["F", "2i", 0.31, 0.3029, 0.6864], ["F", "2i", 0.3326, 0.0759, 0.6037], ["F", "2i", 0.363, 0.6734, 0.7578]], "relaxed_in": "r²SCAN+rVV10", "before_relaxation": {"source": "a measured one from the Crystallography Open Database", "space_group": "P-1", "cell": {"a": 6.007, "b": 9.696, "c": 13.592, "alpha": 74.33, "beta": 81.76, "gamma": 85.91}, "sites": [["C", "2i", 0.0029, 0.3575, 0.4315], ["C", "2i", 0.0343, 0.5295, 0.7732], ["C", "2i", 0.1403, 0.5167, 0.2657], ["C", "2i", 0.1525, 0.4564, 0.3697], ["C", "2i", 0.1552, 0.0004, 0.2616], ["C", "2i", 0.1587, 0.8853, 0.2215], ["C", "2i", 0.17, 0.6822, 0.6104], ["C", "2i", 0.1889, 0.6251, 0.713], ["C", "2i", 0.3093, 0.84, 0.9406], ["C", "2i", 0.3214, 0.012, 0.3186], ["C", "2i", 0.3226, 0.777, 0.2349], ["C", "2i", 0.4903, 0.7932, 0.2907], ["C", "2i", 0.4916, 0.9076, 0.333], ["H", "2i", 0.2081, 0.8799, 0.99], ["H", "2i", 0.2254, 0.7773, 0.9145], ["H", "2i", 0.371, 0.9181, 0.883], ["H", "2i", 0.3853, 0.5372, 0.0908], ["B", "2i", 0.2993, 0.6382, 0.1966], ["O", "2i", 0.3475, 0.1687, 0.9601], ["O", "2i", 0.3507, 0.3408, 0.0643], ["N", "2i", 0.3966, 0.6224, 0.1004], ["S", "2i", 0.4699, 0.2593, 0.9981], ["F", "2i", 0.0103, 0.1233, 0.8331], ["F", "2i", 0.01, 0.8973, 0.7535], ["F", "2i", 0.0245, 0.2994, 0.5314], ["F", "2i", 0.0624, 0.4751, 0.8732], ["F", "2i", 0.3173, 0.1214, 0.3606], ["F", "2i", 0.317, 0.7783, 0.5516], ["F", "2i", 0.3205, 0.4923, 0.4134], ["F", "2i", 0.3431, 0.3079, 0.6928], ["F", "2i", 0.345, 0.0821, 0.6123], ["F", "2i", 0.3578, 0.6643, 0.7544]]}}, "values": {"formation_energy_eV_per_atom": -0.755, "energy_above_hull_meV_per_atom": 449, "cohesive_energy_eV_per_atom": 5.08, "band_gap_eV": 3.83, "gap_is_direct": true, "least_direct_gap_eV": 3.83, "density_g_per_cm3": 2.08, "volume_Å3_per_atom": 10.96, "magnetic_order": "none", "covalent_groups_of_non_metals_per_formula_unit": {"C13H4BF10NO2S": 1}, "dimensions_of_bonding": 0, "is_polar": false, "nearest_neighbours_Å": {"H–N": 1.03, "C–H": 1.09, "C–F": 1.33, "C–C": 1.38, "B–N": 1.4, "O–S": 1.43}, "neighbours": {"C1, C2, C4, C5, C6, C7, C8, C10, C12 and C13": "1 F at 1.33 to 1.34 Å and 2 C at 1.38 to 1.39 Å", "C3 and C11": "2 C at 1.39 Å (116° apart) and 1 B at 1.57 to 1.58 Å", "C9": "3 H at 1.09 Å and 1 S at 1.76 Å", "H1, H2 and H3": "1 C at 1.09 Å", "H4": "1 N at 1.03 Å, facing 1 O at 1.89 Å (N–H···O 176°)", "B": "1 N at 1.40 Å and 2 C at 1.57 and 1.58 Å", "O1 and O2": "1 S at 1.43 to 1.45 Å", "N": "1 H at 1.03 Å, 1 B at 1.40 Å and 1 S at 1.66 Å (B–N–S 129°)", "S": "2 O at 1.43 and 1.45 Å (119° apart), 1 N at 1.66 Å and 1 C at 1.76 Å", "F1, F2, F3, F4, F5, F6, F7, F8, F9 and F10": "1 C at 1.33 to 1.34 Å"}, "lowest_mixture_of_other_formulas": [{"formula": "C", "share_of_atoms": 0.328}, {"formula": "NH4BF4", "space_group": "Pnma", "share_of_atoms": 0.312, "formation_energy_eV_per_atom": -1.911, "structure_is_from": "the Materials Project"}, {"formula": "CF4", "space_group": "C2/c", "share_of_atoms": 0.234, "formation_energy_eV_per_atom": -2.036, "structure_is_from": "the Materials Project"}, {"formula": "CO2", "space_group": "Pa-3", "share_of_atoms": 0.094, "formation_energy_eV_per_atom": -1.384, "structure_is_from": "the Materials Project"}, {"formula": "S", "share_of_atoms": 0.031}], "energy_above_that_mixture_meV_per_atom": 449}, "measured": ["Measured at 150 K: a = 6.007 Å, b = 9.696 Å, c = 13.592 Å, α = 74.33°, β = 81.76° and γ = 85.91° (Postle and Stephan, Dalton transactions, 2015; COD 7033909). The relaxed volume is 6.9% smaller. In the measured cell, the relaxed fractional coordinates put every atom but H within 0.25 Å of its measured place, and every H within 0.30 Å. A measured place of H is often rough, above all where it was found with X-rays, which hardly see H and put it too near the atom that it is bonded to."], "notes_on_the_results": {"notes": ["DFT reaches this structure both by itself and after a learned potential has taken the relaxation's first steps. No distortion of lower symmetry was looked for, except any that an order of spins or orbitals brings, so the crystal may be unstable against one.", "Its volume ends 7% smaller than in the measured structure from which it began. The calculation leaves out thermal and zero-point expansion.", "The strongest bonds, judged by their lengths, form separate C₁₃H₄BO₂NSF₁₀ groups, and the shortest contact between those is H–O at 1.89 Å. Between atoms other than H it is F–F at 2.71 Å.", "The formation energy is relative to graphite, H₂ molecules, α-rhombohedral B, O₂ molecules, N₂ molecules, orthorhombic S₈ and F₂ molecules.", "No moments survive from a start with parallel spins.", "The band gap is direct, at the zone-boundary point k = (0, 0, 0.5). Here k is in the reciprocal axes of the conventional cell."]}, "run_times": {"relaxation_and_ground_state": ["The learned potential PET-MAD, first guess at the structure, which DFT may not use (64 atoms): 43 s on 4 vCPUs (AMD EPYC).", "r²SCAN+rVV10 single point, 2 runs (64 atoms, 18 k-points, spin-polarised): 38 to 40 s each on 16 vCPUs (Intel Xeon).", "r²SCAN+rVV10 relaxation, 3 runs (64 atoms): from 27 s (18 k-points, 13 steps) to 82 s (72 k-points, 2 steps) on 16 vCPUs, summing to 2.6 min.", "r²SCAN+rVV10 single point with band energies, 2 runs (64 atoms, 16 k-points): 49 s (bands at 24 k-points) and 82 s (bands at 89 k-points) on 16 vCPUs (Intel Xeon).", "Together these used 1.7 vCPU-hours."]}}